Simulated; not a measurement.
{"material": "amorphous SiO₂/largely crystalline HfO₂ with an oxide layer of 75% Li and 25% Mo", "family": "dipole layers between amorphous silica and largely crystalline hafnia", "design": {"dopant": "Mo", "codopant": "Li", "share": 75}, "added_cations_1e14_per_cm2": {"Li": 5.44, "Mo": 1.81}, "method": "Learned potentials made this structure. NEP89 quenched the two films, and PET-MAD relaxed them, and then, with every mass set to 25 u, melted the middle of the stack at 5000 K, held it at 3200 K for 4.5 ps, cooled it to 1400 K in 9 ps and then to 100 K, and relaxed it. r²SCAN at 500 eV (PAW, Γ point, dipole correction) then relaxed it for up to 12 steps, towards 0.12 eV/Å. Atoms tagged 0 stayed where the potentials put them, and those tagged 2 moved as one body. The undoped stacks' and crystalline oxides' values were calculated beforehand in the DFT code, with the same PAW files. A threshold shift is the vacuum step of a blank, which is the same stack with a layer of HfO₂, less this stack's.", "check_against_measurements": "This method missed its check: for six elements, differences between mean shifts were 0.32 V off, where 0.25 was allowed and predicting no change gives 0.44. That supports a large change's direction, and not its size. The other quantities are unchecked. No measured shift was compared for Li. No measured shift was compared for Mo.", "limits": "There is no silicon channel, gate metal or fixed charge, and the layer was put at the interface by hand. The potentials have no explicit long-range electrostatics. PET-MAD's energies favour large dipoles more than r²SCAN's do, so it probably exaggerates differences between layers. The slab's free faces can set its gap. The melt's height is fixed by an assumed volume for each oxide, which the added thickness mostly repeats.", "note": "This is one small glass. Its step scatters from glass to glass by 0.6 to 1.2 V, depending on the layer, so only the mean of many is a prediction. A state's shares are as the DFT code divides it among the atoms, and another division would give other shares.", "zero_of_the_shifts": "The blank only adds HfO₂ to HfO₂, which should shift nothing, yet its vacuum step lies 0.26 ± 0.05 V from that of the stack with no layer, for an unknown cause. So the zero of these shifts is unsure by about that much, and those from the blank were mostly more negative than the measured ones.", "threshold_shift_of_all_cells_V": {"mean": -0.818, "standard_error": 0.082, "cells": 128, "mean_from_the_stack_with_no_layer": -0.553}, "r2SCAN": {"vacuum_step_hafnia_less_silica_eV": -1.495, "slab_gap_eV": 2.543, "highest_filled_state_shares": {"Si": 0.01, "O": 0.91, "Hf": 0.05, "Li": 0.03, "Mo": 0.0}, "lowest_empty_state_shares": {"Si": 0.01, "O": 0.36, "Hf": 0.04, "Li": 0.01, "Mo": 0.59}, "threshold_shift_V": -0.121, "largest_force_left_eV_per_angstrom": 0.111, "dopants": {"Li": {"effective_coordination_number": 2.99, "oxygen_bond_angstrom": 2.006, "share_of_its_oxygens_on_Si": 0.57, "share_of_its_oxygens_on_Hf": 0.43}, "Mo": {"effective_coordination_number": 4.03, "oxygen_bond_angstrom": 1.808, "share_of_its_oxygens_on_Si": 0.3, "share_of_its_oxygens_on_Hf": 0.4}}, "Si_O_Si_bridges": 44, "oxygens_on_one_Si": 8, "O_O_bonds": 0}, "structure_from_the_learned_potentials": {"cell_angstrom": [10.5, 10.5, 28.0], "elements": "Si O Si O O O O O O Si O O O O Si Si O Si O Si O O O O Si O Si Si O O Si O O Si Si Si O O O Si O Si O O O Si Si Si Si O O O O O O O O O O O Si Si O O Si O O Si O O O O Hf O O O O O O O O O O O Hf Hf Hf O Hf O O O O O Hf Hf O O Hf O Hf O O O Hf O O O O Hf Hf O O Hf O O O O Hf Hf O O Hf Hf O O Hf O O Hf O O O Hf Hf O O O Hf O Hf O Hf O O Li Mo Li Li Li O O O O O Li Mo O O O Li", "tags": "11101010110010101110000110000110000010011010110111100110111000100001110011112122211211121222111221212222121122212221211121121112211112211221222211111111111111111", "positions_angstrom": [[6.679, 9.173, 10.945], [0.547, 0.814, 10.52], [2.59, 8.286, 11.64], [9.895, 1.526, 6.174], [6.831, 2.516, 12.523], [2.95, 8.216, 5.452], [3.827, 7.774, 12.492], [3.954, 6.67, 8.877], [9.23, 3.608, 12.504], [9.996, 3.755, 13.918], [7.539, 0.433, 5.406], [5.524, 9.154, 5.377], [1.449, 7.113, 11.641], [8.316, 4.594, 7.818], [9.907, 0.759, 14.585], [4.426, 3.384, 8.7], [2.569, 1.488, 12.098], [7.241, 4.567, 9.013], [1.878, 2.987, 10.24], [0.412, 2.685, 6.717], [1.203, 8.597, 7.364], [1.874, 0.763, 8.342], [1.94, 2.366, 6.301], [7.245, 6.062, 9.65], [7.936, 6.39, 11.092], [10.326, 4.081, 6.152], [7.068, 9.426, 5.847], [8.041, 10.284, 8.447], [0.317, 2.795, 8.346], [5.575, 8.534, 9.938], [1.197, 0.545, 12.004], [9.375, 7.399, 7.398], [2.1, 6.208, 6.946], [9.219, 7.242, 5.78], [4.06, 9.236, 6.107], [2.875, 1.327, 7.152], [1.09, 3.913, 13.598], [3.12, 4.274, 8.372], [8.546, 5.795, 5.455], [7.707, 3.674, 11.902], [7.58, 7.915, 11.49], [1.636, 7.568, 6.174], [4.33, 9.368, 15.029], [5.764, 4.244, 8.347], [7.646, 3.546, 10.227], [3.062, 2.866, 11.339], [8.265, 1.59, 6.283], [4.216, 8.258, 9.14], [0.443, 6.742, 10.44], [4.406, 2.851, 10.308], [7.615, 10.145, 9.984], [0.289, 7.352, 5.247], [3.415, 0.221, 6.108], [9.554, 6.116, 10.993], [2.988, 8.742, 10.101], [9.588, 9.929, 8.111], [7.312, 5.286, 12.131], [6.099, 10.115, 12.097], [10.441, 0.721, 13.004], [7.849, 1.303, 7.862], [10.303, 8.498, 8.161], [2.657, 5.803, 8.421], [1.352, 5.88, 9.404], [7.112, 9.356, 7.479], [8.732, 4.411, 6.274], [4.313, 8.902, 7.658], [8.168, 8.371, 5.246], [1.116, 1.825, 9.377], [1.856, 9.586, 12.329], [10.487, 8.11, 9.699], [4.19, 2.051, 7.798], [7.878, 3.098, 5.781], [4.319, 9.847, 16.882], [3.999, 4.785, 15.122], [0.711, 5.995, 19.069], [7.858, 8.63, 18.732], [0.785, 4.312, 22.753], [3.393, 2.056, 14.609], [4.286, 4.313, 22.753], [0.786, 9.562, 22.754], [9.538, 1.903, 20.744], [4.338, 0.828, 19.131], [1.791, 3.612, 16.066], [7.786, 9.561, 22.753], [7.779, 10.091, 17.112], [4.458, 4.901, 17.229], [6.082, 7.492, 18.564], [4.288, 9.561, 22.753], [2.529, 7.387, 18.524], [6.037, 9.879, 20.934], [6.035, 1.906, 20.744], [9.538, 9.878, 20.933], [7.708, 0.779, 18.962], [4.039, 3.294, 18.358], [0.713, 4.699, 17.449], [2.536, 8.411, 22.324], [4.283, 7.121, 22.691], [2.626, 0.688, 17.125], [9.537, 3.162, 22.326], [7.725, 3.261, 19.028], [4.287, 5.746, 21.223], [7.789, 4.312, 22.754], [7.789, 7.12, 22.694], [4.288, 1.872, 22.7], [9.517, 7.465, 18.638], [2.536, 4.63, 20.935], [4.293, 8.517, 18.542], [2.515, 5.818, 17.222], [9.538, 4.626, 20.931], [6.037, 3.161, 22.327], [9.538, 8.41, 22.325], [0.948, 3.224, 18.735], [0.787, 7.12, 22.698], [4.288, 0.499, 21.228], [2.531, 7.157, 20.74], [4.375, 6.025, 19.007], [0.788, 1.871, 22.699], [7.813, 7.434, 14.634], [7.756, 4.64, 17.604], [0.893, 10.038, 17.279], [2.538, 1.909, 20.745], [9.524, 6.052, 17.077], [9.522, 2.086, 18.662], [2.537, 3.163, 22.328], [0.832, 0.73, 19.087], [9.426, 8.476, 16.671], [2.596, 1.934, 18.687], [6.038, 4.629, 20.935], [6.038, 7.154, 20.742], [5.989, 2.057, 18.56], [9.524, 5.134, 14.726], [9.453, 3.569, 17.238], [7.812, 6.042, 19.088], [7.788, 0.496, 21.226], [0.786, 5.748, 21.224], [9.576, 0.626, 17.306], [0.098, 7.682, 14.313], [7.787, 1.87, 22.696], [0.788, 0.498, 21.227], [6.21, 8.727, 16.86], [7.789, 5.745, 21.224], [9.54, 7.154, 20.742], [6.037, 8.411, 22.324], [2.538, 9.882, 20.936], [2.395, 8.65, 16.86], [5.922, 8.074, 15.136], [2.756, 3.604, 14.498], [4.654, 9.398, 13.17], [4.001, 5.885, 12.569], [7.143, 0.838, 13.463], [6.134, 3.562, 17.069], [0.636, 10.454, 15.31], [0.726, 8.527, 18.739], [6.007, 0.732, 17.009], [8.417, 0.162, 14.955], [2.252, 9.197, 14.711], [9.36, 7.036, 15.265], [9.801, 2.402, 14.804], [3.379, 3.968, 12.49], [6.155, 6.077, 17.075], [5.961, 1.489, 11.281]]}, "structure_after_r2SCAN": {"cell_angstrom": [10.5, 10.5, 28.0], "elements": "Si O Si O O O O O O Si O O O O Si Si O Si O Si O O O O Si O Si Si O O Si O O Si Si Si O O O Si O Si O O O Si Si Si Si O O O O O O O O O O O Si Si O O Si O O Si O O O O Hf O O O O O O O O O O O Hf Hf Hf O Hf O O O O O Hf Hf O O Hf O Hf O O O Hf O O O O Hf Hf O O Hf O O O O Hf Hf O O Hf Hf O O Hf O O Hf O O O Hf Hf O O O Hf O Hf O Hf O O Li Mo Li Li Li O O O O O Li Mo O O O Li", "tags": "11101010110010101110000110000110000010011010110111100110111000100001110011112122211211121222111221212222121122212221211121121112211112211221222211111111111111111", "positions_angstrom": [[6.688, 9.189, 10.925], [0.559, 0.811, 10.474], [2.568, 8.292, 11.624], [9.895, 1.526, 6.174], [6.947, 2.537, 12.516], [2.95, 8.216, 5.452], [3.794, 7.83, 12.523], [3.954, 6.67, 8.877], [9.349, 3.689, 12.403], [10.11, 3.879, 13.818], [7.539, 0.433, 5.406], [5.524, 9.154, 5.377], [1.444, 7.112, 11.625], [8.316, 4.594, 7.818], [10.006, 0.908, 14.468], [4.426, 3.384, 8.7], [2.594, 1.504, 12.078], [7.239, 4.578, 9.004], [1.894, 2.991, 10.222], [0.412, 2.685, 6.717], [1.203, 8.597, 7.364], [1.874, 0.763, 8.342], [1.94, 2.366, 6.301], [7.228, 6.073, 9.64], [7.936, 6.402, 11.071], [10.326, 4.081, 6.152], [7.068, 9.426, 5.847], [8.041, 10.284, 8.447], [0.317, 2.795, 8.346], [5.564, 8.558, 9.94], [1.214, 0.572, 11.949], [9.375, 7.399, 7.398], [2.1, 6.208, 6.946], [9.219, 7.242, 5.78], [4.06, 9.236, 6.107], [2.875, 1.327, 7.152], [1.227, 3.983, 13.614], [3.12, 4.274, 8.372], [8.546, 5.795, 5.455], [7.793, 3.704, 11.874], [7.57, 7.924, 11.469], [1.636, 7.568, 6.174], [4.563, 9.55, 14.824], [5.764, 4.244, 8.347], [7.67, 3.564, 10.21], [3.091, 2.867, 11.297], [8.265, 1.59, 6.283], [4.214, 8.256, 9.135], [0.445, 6.744, 10.421], [4.434, 2.823, 10.287], [7.633, 10.148, 9.98], [0.289, 7.352, 5.247], [3.415, 0.221, 6.108], [9.55, 6.13, 10.96], [2.984, 8.741, 10.092], [9.588, 9.929, 8.111], [7.346, 5.296, 12.124], [6.135, 10.163, 12.063], [10.429, 0.834, 12.88], [7.849, 1.303, 7.862], [10.303, 8.498, 8.161], [2.657, 5.803, 8.421], [1.349, 5.875, 9.394], [7.112, 9.356, 7.479], [8.732, 4.411, 6.274], [4.313, 8.902, 7.658], [8.168, 8.371, 5.246], [1.125, 1.832, 9.359], [1.84, 9.61, 12.28], [10.499, 8.121, 9.697], [4.19, 2.051, 7.798], [7.878, 3.098, 5.781], [4.551, 10.105, 16.636], [4.166, 4.995, 14.829], [0.972, 6.282, 18.805], [8.091, 8.891, 18.515], [1.03, 4.61, 22.476], [3.713, 2.192, 14.49], [4.531, 4.611, 22.476], [1.031, 9.86, 22.476], [9.783, 2.201, 20.466], [4.559, 1.126, 18.862], [2.166, 3.68, 16.066], [8.031, 9.859, 22.475], [7.986, 10.342, 16.907], [4.7, 5.161, 16.942], [6.317, 7.743, 18.291], [4.532, 9.859, 22.476], [2.764, 7.645, 18.253], [6.282, 10.176, 20.656], [6.28, 2.203, 20.466], [9.782, 10.176, 20.655], [7.94, 1.064, 18.716], [4.32, 3.586, 18.128], [0.977, 4.942, 17.246], [2.78, 8.709, 22.047], [4.528, 7.419, 22.414], [2.87, 0.934, 16.881], [9.782, 3.46, 22.048], [7.958, 3.538, 18.734], [4.532, 6.044, 20.946], [8.033, 4.61, 22.476], [8.034, 7.418, 22.416], [4.533, 2.169, 22.423], [9.748, 7.733, 18.377], [2.781, 4.928, 20.658], [4.522, 8.78, 18.281], [2.753, 6.077, 16.942], [9.782, 4.924, 20.654], [6.282, 3.459, 22.049], [9.782, 8.708, 22.047], [1.17, 3.529, 18.579], [1.031, 7.418, 22.42], [4.533, 0.797, 20.95], [2.776, 7.455, 20.462], [4.616, 6.295, 18.722], [1.032, 2.169, 22.422], [8.122, 7.694, 14.334], [8.001, 4.892, 17.307], [1.148, 10.307, 17.059], [2.783, 2.207, 20.468], [9.79, 6.289, 16.843], [9.759, 2.352, 18.402], [2.781, 3.461, 22.051], [1.084, 1.033, 18.815], [9.618, 8.678, 16.429], [2.835, 2.25, 18.394], [6.283, 4.927, 20.658], [6.282, 7.452, 20.464], [6.209, 2.345, 18.284], [9.639, 5.29, 14.557], [9.728, 3.827, 16.999], [8.045, 6.302, 18.796], [8.033, 0.794, 20.949], [1.031, 6.046, 20.946], [9.808, 0.862, 17.08], [0.473, 7.788, 14.219], [8.031, 2.168, 22.418], [1.033, 0.796, 20.949], [6.454, 8.98, 16.619], [8.034, 6.043, 20.947], [9.785, 7.452, 20.464], [6.281, 8.709, 22.046], [2.782, 10.18, 20.659], [2.609, 8.887, 16.601], [6.237, 8.351, 14.874], [2.962, 3.688, 14.387], [4.645, 9.51, 13.007], [4.089, 5.966, 12.797], [7.192, 0.885, 13.422], [6.373, 3.825, 16.774], [0.795, 10.633, 15.107], [0.955, 8.804, 18.496], [6.224, 0.994, 16.766], [8.529, 0.293, 14.839], [2.388, 9.111, 14.566], [9.606, 7.23, 15.06], [9.878, 2.537, 14.709], [3.436, 4.007, 12.392], [6.375, 6.338, 16.779], [6.038, 1.544, 11.261]]}, "run_times": ["melt and quench of 2 cells with the learned potential PET-MAD, 64 runs (161 atoms): 2,026 to 5,312 s each on 4 vCPUs (AMD EPYC, Intel Xeon).", "r²SCAN relaxation, 128 runs (161 atoms): 101 to 1,311 s each on 16 vCPUs (AMD EPYC, Intel Xeon).", "HSE06 single point, 4 runs (161 atoms): 416 to 1,036 s each on 16 vCPUs (AMD EPYC, Intel Xeon)."]}